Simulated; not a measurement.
{"title": "HF breaking the Si–O back bond of (*O)₂(*SiH)SiF, on Si(100)-(2×1), with one H on each dimer atom", "sort": "cleavage of a back bond", "process": "chemical etching, by neutral molecules or atoms in a vacuum, with no ions, light or solvent", "equation": "(*O)₂(*SiH)SiF + HF(g) → (*O)(*SiH)SiF₂ + *OH", "notation": "A star marks an atom that is bound to the rest of the solid, a dot a dangling bond, and (g) one molecule or atom in the gas.", "surface": "Si(100)-(2×1), with one H on each dimer atom. An O atom was put into each of two of the reacting atom's bonds to the solid. On the reacting Si atom, F took the place of H.", "molecules": ["HF, hydrogen fluoride"], "series": [{"series": "A molecule breaks one of a surface atom's bonds (the etchant: HF; the surface: Si(100)-(2×1), with one H on each dimer atom; the site: 1; the bond: to *O (a back bond); the atom's end groups: F; the atom's bonds to the solid: 3; the O atoms in its back bonds: 2)", "what_changes": "the proton's relay", "here": "none"}, {"series": "A molecule breaks one of a surface atom's bonds (the etchant: HF; the proton's relay: none; the surface: Si(100)-(2×1), with one H on each dimer atom; the site: 1; the atom's end groups: F; the atom's bonds to the solid: 3; the O atoms in its back bonds: 2; the kind of bond: one to the solid)", "what_changes": "the bond", "here": "to *O (a back bond)"}, {"series": "A molecule breaks one of a surface atom's bonds (the etchant: HF; the proton's relay: none; the surface: Si(100)-(2×1), with one H on each dimer atom; the site: 1; the bond: to *O (a back bond); the atom's end groups: F; the atom's bonds to the solid: 3)", "what_changes": "the O atoms in its back bonds", "here": "2"}], "method": {"slab": "The slab was cut from the bulk crystal, with 7 atomic layers and an H-capped back. The lowest 2 layers and their H are held. For this record DFT relaxed all but the 32 held atoms of the slab's 82 (Si₅₆H₂₃O₂F), in a periodic cell of 10.87 by 10.87 Å at 90° (1.18 nm²) that is 25 Å high. The cell's sides and the held atoms' places were set beforehand, with our DFT code, another plane-wave PAW code.", "dft": "Plane-wave PAW DFT in VASP 6.6.1, with a cutoff of 500 eV, a 2×2 mesh of k-points shifted from Γ by 0.5 and 0.5 of a step, Gaussian smearing of 0.01 eV and a dipole correction. Each gas is one molecule in a box, at the same cutoff. The PAW datasets are VASP's F_GW_new, H_GW, O_GW_new and Si, whose projectors are applied in real space on slabs. Structures were converged on r²SCAN+rVV10's own forces, to 0.03 eV/Å unless a doubt says otherwise, by our optimiser, in which a learned potential only chooses the next point. Each energy is then a single point from a fresh start, with its total moment held at a whole number. Where a closed shell on a slab had orbitals that polarise easily, or a narrow gap, a start with opposed moments was tried too, and a triplet if that won, if the gap was narrow or, in r²SCAN+rVV10, if one atom had filled and empty levels close together. A molecule with a small gap was tried at other total moments. Other methods began from r²SCAN+rVV10's moments, and on a slab kept an open shell's total. The lowest state is given, and that search can miss a lower one. The values in HSE06-D3(BJ), rev-vdW-DF2 and RPBE are such single points on r²SCAN+rVV10's structures, and not those methods' own minima or saddles. RPBE has no dispersion term, so can put a state that dispersion binds, as it does a large adsorbed molecule, far too high. Short launches in RPBE start each run, seed its spins, and print the charges of r²SCAN+rVV10's orbitals, which they then hold still. Their energies and forces, of which VASP can warn, aren't used. HSE06's exact exchange is on VASP's coarser grid (PRECFOCK = Fast), which by an estimate puts about 1% of such cases off by 0.02 to 0.05 eV, or over 10% of a small value.", "search": "Paths were searched with the potential PET-MAD (PET-MAD-S 1.6, learned from r²SCAN without spin), with D3(BJ) added. From 2 choices of reacting atoms it relaxed 100 poses with the bonds half made, tried to climb from 6 of them to saddles, and drove the bonds from 10 other starts, and found 16 paths, repeats included. 2 of the lowest paths were then tried in DFT. The record gives one that runs downhill from the gas if there is one, and otherwise the lowest, preferring those without side reactions. Each saddle has a negative curvature in DFT, and was followed down on both sides. A lower path, or another reaction altogether, may exist. Any barrier between the gas and the path's start wasn't searched for in DFT. Beside those counts, a second search from 22 new starts, with another learned potential, offered DFT one further path. The path that is given came from it. The lowest product was also sought by a second search, from new starts.", "clusters": "A value “on a cluster” is the slab's in HSE06-D3(BJ), plus the named method's less HSE06-D3(BJ)'s on H8F2O2Si3, which is cut from each structure around the reacting atoms, with H on its 6 cut bonds. A gas is its own cluster. Those runs are PySCF's, all-electron and scalar-relativistic (X2C), with density fitting and no counterpoise correction. The functionals are in x2c-TZVPPall with added diffuse functions, and the VV10 and rVV10 terms are evaluated on densities that were converged without them. CCSD(T) is on restricted Hartree–Fock orbitals in x2c-TZVPPall, with a frozen core, and without the empty natural orbitals that MP2 and HSE06 hardly fill. MP2 adds those orbitals and the step to x2c-QZVPPall with diffuse functions, without extrapolating. Whatever the cluster leaves out, such as most of a molecule's binding by dispersion, stays the hybrid's. As a test of the cut, the change from r²SCAN+rVV10 to HSE06-D3(BJ) in the barrier differs by 0.02 eV between cluster and slab, or 2% of that value. In six steps of deposition, ωB97M-V's values on a cluster lay a mean 0.07 eV (6%) from its values on the whole slab in our DFT code, mostly binding more, and 0.19 eV (25%) for one adsorption.", "zero_point_terms": "They are harmonic, from the vibrations of 9 atoms at and around the reacting bonds, with all the others held. DFT's are from central differences of 0.03 Å, which soften the turning of an X–H, so that a free H₂'s or HF's reads up to about 200i cm⁻¹. "}, "known_errors": ["Where 17 saddles from the same search were set against experiments, mostly for small molecules on silicon and metals, r²SCAN+rVV10's energy from the gas was off by 0.38 eV on average (70% of their mean size), and too low in 16. Against seven measured activation energies of eliminations from silanes, halodisilanes and germanes in the gas, r²SCAN+rVV10 with zero-point terms was off by 0.18 eV on average (8%), and missed our mark on the changes between like reactions (0.28 eV off, or about 100% of their mean size). On those molecules ωB97M-V (7%) and CCSD(T) (5%) met our marks. The highest step of one atom's removal didn't predict the measured activation energies of eight whole etches of Si and SiO₂, and missed our mark. Three of those, all by halogens or their atoms, had a stage for which no path to a stable product was found, and the other five were off by 0.8 eV on average (about 80%). These checks, and any counts of repeated searches, are from calculations in our DFT code, another code. The quickest 26 of 28 steps that were searched afresh in both codes had the same sort of outcome, though in one a search found only a part of the path. Their r²SCAN+rVV10 barriers and other energies differed by a mean 0.018 eV (under 2%), and by at most 0.05 eV but for two reaction energies (0.13 and 0.28 eV), whose searches probably found different products. The other 2 weren't compared.", "In a random 44 steps with a whole barrier, a harder search from another seed moved that by a mean 0.04 eV (3%), and lowered no highest saddle by over 0.05 eV, but in two it found only a barrier 0.3 or 0.5 eV (5 or 48%) higher. Of eight with a partial or stray path, it lowered one by 1.05 eV (75% of those barriers' mean). Of 11 with no barrier, it gave a saddle in one. ", "Energies are electronic ones, extrapolated to no smearing, with no zero-point, thermal or entropy terms and no spin–orbit coupling. They hold for this slab and coverage, and the slab's size wasn't varied for this case."], "doubts": ["This is the flat monohydride, whereas a wafer that was last cleaned in HF is rougher and richer in H."], "reacting_bonds": {"mechanism_searched": "The reacting Si atom gains F, and the O atom from which it parts gains H.", "site_and_mechanism": "directly", "bonds_to_form": ["Si49–F83", "O81–H84"], "bonds_to_break": ["F83–H84", "Si49–O81"]}, "outcome": "Two saddles were found on the path.", "values": [{"quantity": "barrier", "definition": "The energy of saddle 1 less that of the adsorbed complex. It's the path's largest rise from a minimum to a later saddle. The path itself starts 0.20 eV above the latter, and no barrier between those two was calculated.", "eV": {"r²SCAN+rVV10": 0.88, "CCSD(T) on a cluster": 1.09, "HSE06-D3(BJ)": 0.99, "rev-vdW-DF2": 0.82, "RPBE": 0.96, "ωB97M-V on a cluster": 0.95}, "agreement": "The slab's 3 methods with dispersion span 0.17 eV, or 19% of r²SCAN+rVV10's value.", "zero_point_term_to_add_eV": {"r²SCAN+rVV10": -0.07}}, {"quantity": "saddle's energy from the gas", "definition": "The energy of saddle 1 less that of the reactants apart. It's negative where the saddle lies below the gas's level.", "eV": {"r²SCAN+rVV10": 0.47, "CCSD(T) on a cluster": 0.77, "HSE06-D3(BJ)": 0.64, "rev-vdW-DF2": 0.44, "RPBE": 0.89, "ωB97M-V on a cluster": 0.62}, "agreement": "The slab's 3 methods with dispersion agree on the sign, and span 0.20 eV, or 43% of r²SCAN+rVV10's value. RPBE, without dispersion, has the same sign as r²SCAN+rVV10.", "zero_point_term_to_add_eV": {"r²SCAN+rVV10": 0.0}}, {"quantity": "reverse barrier", "definition": "The energy of saddle 1 less that of the path's end. It's the largest such rise on the way back from the path's end.", "eV": {"r²SCAN+rVV10": 1.09, "CCSD(T) on a cluster": 1.18, "HSE06-D3(BJ)": 1.06, "rev-vdW-DF2": 1.02, "RPBE": 1.14, "ωB97M-V on a cluster": 1.1}, "agreement": "The slab's 3 methods with dispersion span 0.07 eV, or 6% of r²SCAN+rVV10's value.", "zero_point_term_to_add_eV": {"r²SCAN+rVV10": -0.1}}, {"quantity": "adsorption energy", "definition": "The energy of the adsorbed complex less that of the reactants apart. It's negative where the gas binds, before it reacts. Only places near the reacting sites were searched.", "eV": {"r²SCAN+rVV10": -0.41, "CCSD(T) on a cluster": -0.32, "HSE06-D3(BJ)": -0.35, "rev-vdW-DF2": -0.38, "RPBE": -0.06, "ωB97M-V on a cluster": -0.33}, "agreement": "The slab's 3 methods with dispersion agree on the sign, and span 0.06 eV, or 15% of r²SCAN+rVV10's value. RPBE, without dispersion, has the same sign as r²SCAN+rVV10.", "zero_point_term_to_add_eV": {"r²SCAN+rVV10": 0.07}}, {"quantity": "reaction energy", "definition": "The energy of the path's end less that of the reactants apart. It's negative where the step releases energy. The product is the minimum in which this path ends, and may not be the lowest.", "eV": {"r²SCAN+rVV10": -0.62, "CCSD(T) on a cluster": -0.41, "HSE06-D3(BJ)": -0.42, "rev-vdW-DF2": -0.58, "RPBE": -0.25, "ωB97M-V on a cluster": -0.48}, "agreement": "The slab's 3 methods with dispersion agree on the sign, and span 0.20 eV, or 32% of r²SCAN+rVV10's value. RPBE, without dispersion, has the same sign as r²SCAN+rVV10.", "zero_point_term_to_add_eV": {"r²SCAN+rVV10": 0.1}}], "rate_constants": {"about": "log₁₀ of rates in s⁻¹ over one saddle at one site, by harmonic transition-state theory. Each takes its method's energies, and r²SCAN+rVV10's quantum vibrations of the atoms that the zero-point terms cover, with those under 50 cm⁻¹ raised to that. The spread is that of the methods with dispersion. It isn't the whole error, since tunnelling, other paths, anharmonic motion and the other atoms' entropy are left out. None is given where a barrier is too low for the theory, or from a molecule that the method binds by under 3kT. They haven't been checked against measurements, and aren't rates of growth or etching.", "tables": [{"of": "From the gas over saddle 1. It's for a free site and an ideal gas at 1 Torr, and holds while adsorbed molecules mostly desorb again. None is given where they would mostly fill the site.", "rates": [{"celsius": 25, "log10_per_second": {"r²SCAN+rVV10": -5.0, "CCSD(T) on a cluster": -10.1, "HSE06-D3(BJ)": -7.8, "rev-vdW-DF2": -4.4, "RPBE": -12.1, "ωB97M-V on a cluster": -7.5}, "spread_in_decades": 5.7}, {"celsius": 250, "log10_per_second": {"r²SCAN+rVV10": -1.8, "CCSD(T) on a cluster": -4.7, "HSE06-D3(BJ)": -3.4, "rev-vdW-DF2": -1.4, "RPBE": -5.9, "ωB97M-V on a cluster": -3.2}, "spread_in_decades": 3.3}, {"celsius": 600, "log10_per_second": {"r²SCAN+rVV10": 0.0, "CCSD(T) on a cluster": -1.7, "HSE06-D3(BJ)": -1.0, "rev-vdW-DF2": 0.2, "RPBE": -2.4, "ωB97M-V on a cluster": -0.9}, "spread_in_decades": 1.9}]}, {"of": "From the adsorbed complex over saddle 1. The molecule can desorb instead, so this doesn't rank gases by how readily they react.", "rates": [{"celsius": 25, "log10_per_second": {"r²SCAN+rVV10": -1.7, "CCSD(T) on a cluster": -5.3, "HSE06-D3(BJ)": -3.6, "rev-vdW-DF2": -0.7, "RPBE": null, "ωB97M-V on a cluster": -3.0}, "spread_in_decades": 4.6}, {"celsius": 250, "log10_per_second": {"r²SCAN+rVV10": 4.1, "CCSD(T) on a cluster": 2.0, "HSE06-D3(BJ)": 3.0, "rev-vdW-DF2": 4.6, "RPBE": null, "ωB97M-V on a cluster": 3.4}, "spread_in_decades": 2.6}, {"celsius": 600, "log10_per_second": {"r²SCAN+rVV10": 7.2, "CCSD(T) on a cluster": 5.9, "HSE06-D3(BJ)": 6.5, "rev-vdW-DF2": 7.5, "RPBE": null, "ωB97M-V on a cluster": 6.7}, "spread_in_decades": 1.6}]}, {"of": "Backwards from the path's end over saddle 1.", "rates": [{"celsius": 25, "log10_per_second": {"r²SCAN+rVV10": -4.2, "CCSD(T) on a cluster": -5.7, "HSE06-D3(BJ)": -3.8, "rev-vdW-DF2": -3.1, "RPBE": -5.2, "ωB97M-V on a cluster": -4.4}, "spread_in_decades": 2.6}, {"celsius": 250, "log10_per_second": {"r²SCAN+rVV10": 3.0, "CCSD(T) on a cluster": 2.1, "HSE06-D3(BJ)": 3.2, "rev-vdW-DF2": 3.6, "RPBE": 2.4, "ωB97M-V on a cluster": 2.9}, "spread_in_decades": 1.5}, {"celsius": 600, "log10_per_second": {"r²SCAN+rVV10": 6.8, "CCSD(T) on a cluster": 6.3, "HSE06-D3(BJ)": 7.0, "rev-vdW-DF2": 7.2, "RPBE": 6.5, "ωB97M-V on a cluster": 6.7}, "spread_in_decades": 0.9}]}]}, "notes": ["Where two minima follow each other on the path, the saddle between them wasn't located. They can differ in conformation or in bonding.", "A separate search over sites and conformers found no product of this equation alone that lies more than 0.05 eV below this path's."], "states": {"about": "All of these are r²SCAN+rVV10's, unless a key names another method. An atom's number is its place in the cell, and a bonded neighbour is any atom within about 1.3 times the sum of the covalent radii, which at a saddle can be a mere contact. Energies count from the surface before the step, with any arriving gas far away. An imaginary wavenumber is from DFT's curvature along a direction that the optimiser's model gave, so its size is roughly a lower limit. Stiff vibrations are the harmonic ones above 1300 cm⁻¹, of the atoms around the reacting bonds alone. A slab's gap and edges are those of the whole thin slab at its k-points, surface states and underside included, so they aren't the material's own. Those points omit Γ, so they can overstate even the slab's gap, and serve only to compare states. Where a molecule has no bound empty level, its LUMO is a state of its box. The dipole is the whole cell's, and is positive where its positive end is on top. Bader's charges are left out where their basins were doubtful, and on a slab with covalent bonds between like atoms, where their signs can mislead. Hirshfeld's are on another scale, and are usually several times smaller. ", "in_order": [{"state": "the surface before the step", "is": "a minimum", "lengths_Å": {"Si49–O81": 1.61}, "stiff_vibrations_per_cm": [2162], "bonded_neighbours_Å": {"Si49": "F82 1.59, O80 1.61, O81 1.61, Si52 2.38", "O81": "Si49 1.61, Si41 1.65"}, "hirshfeld_charges_e": {"Si49": 0.45, "O81": -0.3}, "gap_eV": {"r²SCAN+rVV10": 1.78, "HSE06-D3(BJ)": 2.24}, "band_edges_from_the_vacuum_eV": {"r²SCAN+rVV10": {"highest_filled": -5.54, "lowest_empty": -3.76}, "HSE06-D3(BJ)": {"highest_filled": -5.83, "lowest_empty": -3.59}}, "dipole_e_Å": -0.19, "angles_deg": {"Si49–O81–Si41": 138}}, {"state": "the arriving gas", "is": "a molecule of HF", "lengths_Å": {"F83–H84": 0.92}, "stiff_vibrations_per_cm": [4055], "bonded_neighbours_Å": {"F83": "H84 0.92", "H84": "F83 0.92"}, "hirshfeld_charges_e": {"F83": -0.22, "H84": 0.22}, "homo_lumo_gap_eV": {"r²SCAN+rVV10": 9.72, "HSE06-D3(BJ)": 10.73}}, {"state": "the adsorbed complex", "is": "a minimum off the path, the lowest that was found with the gas whole, which may lie at another site", "energy_eV": -0.41, "lengths_Å": {"F83–H84": 0.94, "H84–O80": 1.68, "H84–Si48": 2.68}, "stiff_vibrations_per_cm": [2165, 3515], "bonded_neighbours_Å": {"Si48": "O80 1.69, Si56 2.31, Si36 2.36, Si33 2.38", "O80": "Si49 1.63, Si48 1.69", "F83": "H84 0.94", "H84": "F83 0.94"}, "hirshfeld_charges_e": {"Si48": 0.15, "O80": -0.27, "F83": -0.2, "H84": 0.13}, "gap_eV": {"r²SCAN+rVV10": 1.79, "HSE06-D3(BJ)": 2.24}, "dipole_e_Å": -0.28}, {"state": "the path's start", "is": "a minimum", "energy_eV": -0.21, "lengths_Å": {"Si49–F83": 3.03, "O81–H84": 1.93, "F83–H84": 0.93, "Si49–O81": 1.64}}, {"state": "saddle 1", "is": "a saddle", "energy_eV": 0.47, "lengths_Å": {"Si49–F83": 2.0, "O81–H84": 1.15, "F83–H84": 1.22, "Si49–O81": 1.74}, "angles_deg": {"H84–F83–Si49": 72, "O81–Si49–F83": 71, "F83–H84–O81": 133, "Si49–O81–H84": 85}, "imaginary_wavenumber_per_cm": 710, "stiff_vibrations_per_cm": [1943, 2174], "bonded_neighbours_Å": {"Si49": "F82 1.59, F83 2.00, O80 1.65, O81 1.74, Si52 2.36", "O81": "H84 1.15, Si49 1.74, Si41 1.75", "F83": "H84 1.22, Si49 2.00", "H84": "O81 1.15, F83 1.22"}, "hirshfeld_charges_e": {"Si49": 0.42, "O81": -0.22, "F83": -0.2, "H84": 0.12}, "gap_eV": {"r²SCAN+rVV10": 1.85, "HSE06-D3(BJ)": 2.28}, "dipole_e_Å": -0.29}, {"state": "intermediate 1", "is": "a minimum", "energy_eV": -0.09, "lengths_Å": {"Si49–F83": 1.66, "O81–H84": 0.97, "F83–H84": 2.1, "Si49–O81": 1.83}}, {"state": "intermediate 2", "is": "a minimum", "energy_eV": -0.29, "lengths_Å": {"Si49–F83": 1.61, "O81–H84": 0.97, "F83–H84": 2.16, "Si49–O81": 2.0}}, {"state": "saddle 2", "is": "a saddle", "energy_eV": -0.26, "lengths_Å": {"Si49–F83": 1.6, "O81–H84": 0.97, "F83–H84": 2.17, "Si49–O81": 2.31}, "angles_deg": {"H84–F83–Si49": 89, "O81–Si49–F83": 75, "F83–H84–O81": 94, "Si49–O81–H84": 101}, "stiff_vibrations_per_cm": [2155, 3751], "bonded_neighbours_Å": {"Si49": "F83 1.60, F82 1.62, O80 1.63, Si52 2.36", "O81": "H84 0.97, Si41 1.69", "F83": "Si49 1.60", "H84": "O81 0.97"}, "hirshfeld_charges_e": {"Si49": 0.44, "O81": -0.24, "F83": -0.19, "H84": 0.15}, "gap_eV": {"r²SCAN+rVV10": 1.78, "HSE06-D3(BJ)": 2.23}, "dipole_e_Å": -0.21}, {"state": "the path's end", "is": "a minimum", "energy_eV": -0.62, "lengths_Å": {"Si49–F83": 1.61, "O81–H84": 0.96, "F83–H84": 1.92, "Si49–O81": 3.34}, "stiff_vibrations_per_cm": [2163, 3750], "bonded_neighbours_Å": {"Si49": "F82 1.59, F83 1.61, O80 1.61, Si52 2.31", "O81": "H84 0.96, Si41 1.66", "F83": "Si49 1.61", "H84": "O81 0.96"}, "hirshfeld_charges_e": {"Si49": 0.45, "O81": -0.28, "F83": -0.17, "H84": 0.13}, "gap_eV": {"r²SCAN+rVV10": 1.85, "HSE06-D3(BJ)": 2.28}, "dipole_e_Å": -0.08}]}, "structures": {"about": "Positions in Å of the reacting groups and the atoms that hold them, with the vacuum along +z. The minima and saddles are r²SCAN+rVV10's. The slab is periodic in its plane, so two bonded atoms may be printed a cell apart.", "the path's start": "Si41 4.36 6.92 13.89; Si49 3.45 4.69 15.61; Si52 5.07 3.06 15.05; O80 2.13 4.78 14.68; O81 3.99 6.22 15.38; F82 3.00 4.53 17.12; F83 5.64 5.66 17.46; H84 5.12 6.24 16.95", "saddle 1": "Si41 4.32 6.96 13.85; Si49 3.51 4.66 15.70; Si52 5.09 3.04 15.06; O80 2.40 4.77 14.48; O81 3.85 6.34 15.41; F82 2.57 4.33 16.94; F83 4.87 5.29 17.03; H84 4.58 6.23 16.30", "saddle 2": "Si41 4.32 6.92 13.71; Si49 3.30 4.12 16.05; Si52 5.14 3.01 15.08; O80 2.03 4.51 15.10; O81 3.75 6.19 15.11; F82 2.76 2.83 16.86; F83 3.49 5.11 17.29; H84 3.83 6.74 15.90", "the path's end": "Si41 4.09 7.05 13.79; Si49 3.61 3.88 16.05; Si52 5.34 2.74 15.03; O80 2.51 4.36 14.97; O81 2.88 6.93 14.93; F82 2.91 2.99 17.17; F83 4.04 5.22 16.82; H84 3.10 6.52 15.77"}, "run_times": ["relaxations with the learned potential PET-MAD and D3(BJ) (82 atoms): 80 s on 8 vCPUs (AMD EPYC).", "search for the lowest product with the learned potential PET-MAD and D3(BJ) (84 atoms): 167 s on 16 vCPUs (Intel Xeon).", "search for the step's paths with the learned potential PET-MAD and D3(BJ) (84 atoms): 1,875 s on 16 vCPUs (AMD EPYC).", "starts for a second search with the learned potential PET-MAD and D3(BJ) (84 atoms): 281 s on 8 vCPUs (AMD EPYC).", "searches for saddles and their ends with a learned potential, and not DFT (84 atoms): 50 s on one shared H100.", "single points on a second search's paths with the learned potential PET-MAD and D3(BJ) (84 atoms): 33 s on 4 vCPUs (AMD EPYC).", "first guesses at the step's saddles with the learned potential PET-MAD and D3(BJ) (84 atoms): 255 s on 16 vCPUs (AMD EPYC).", "relaxations with a learned potential, and not DFT (84 atoms): 47 s on one shared H100.", "checks of the proposed structures with the learned potential PET-MAD and D3(BJ) (84 atoms): 25 s on 8 vCPUs (AMD EPYC).", "single points of a molecule or a capped cluster in HSE06-D3(BJ), ωB97M-V, r²SCAN+rVV10, in a triple-zeta basis, in PySCF, 6 runs (2 to 15 atoms): 10 to 133 s each on 8 vCPUs (AMD EPYC).", "CCSD(T) of a molecule or a capped cluster in a triple-zeta basis, with MP2 in a quadruple-zeta one, in PySCF, 2 runs (2 to 13 atoms): 10 to 190 s each on 8 vCPUs (AMD EPYC).", "CCSD(T) of a molecule or a capped cluster in a triple-zeta basis, with MP2 in a quadruple-zeta one, in PySCF, 4 runs (15 atoms): 212 to 419 s each on 16 vCPUs (AMD EPYC, Intel Xeon)."]}